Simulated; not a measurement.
{"formula": "AgMgGaF6", "space_group": "P-31c", "property": "electronic permittivity and Born charges", "method": {"name": "HSE06 perturbation theory, with the ions held, on the structure from r²SCAN", "program": "dft", "known_error": "In our tests of HSE06 on 19 crystals without moments, the electronic permittivity was typically 2% from the measured one, and at worst 35% too low."}, "notes": ["The indices and the reflectance, at normal incidence, hold well below the gap and above the vibrations, and the polarisability is by Clausius and Mossotti's relation. A single permittivity is a mean over directions, and the single index and the reflectance follow from the mean electronic permittivity. The principal indices are listed lowest first, and the birefringence is their spread.", "Tensors have x along a and y in the plane of a and b, and a Born tensor is that of the atom at its site's listed position, with a row for each direction of the field.", "The structure's stability wasn't tested in HSE06.", "The remaining notes are on the crystal's structure and ground state.", "r²SCAN puts Cu's and Ag's filled d levels too high, so such a compound's gap is typically 1 to 2 eV too narrow, and can close."], "structure": {"cell": {"a": 5.202, "c": 10.284}, "sites": [["Ag", "2b", 0, 0, 0], ["Mg", "2c", "1/3", "2/3", 0.25], ["Ga", "2d", "2/3", "1/3", 0.25], ["F", "12i", 0.0132, 0.3806, 0.6482]], "relaxed_in": "r²SCAN", "starting_structure": "a calculated one from the Alexandria database"}, "values": {"electronic_permittivity": 2.11, "refractive_index": 1.45, "principal_refractive_indices": [1.447, 1.456, 1.456], "birefringence": 0.01, "reflectance_below_the_gap": 0.034, "electronic_polarisability_Å3_per_formula_unit": 7.78, "electronic_permittivity_tensor": [[2.12, 0, 0], [0, 2.12, 0], [0, 0, 2.09]], "born_charges_e": [{"site": "Ag", "mean": 1.36, "tensor": [[1.3, -0.04, 0], [0.04, 1.3, 0], [0, 0, 1.48]]}, {"site": "Mg", "mean": 2.01, "tensor": [[2.15, 0, 0], [0, 2.15, 0], [0, 0, 1.73]]}, {"site": "Ga", "mean": 2.97, "tensor": [[3.06, 0, 0], [0, 3.06, 0], [0, 0, 2.79]]}, {"site": "F", "mean": -1.06, "tensor": [[-1.04, -0.1, 0.05], [-0.14, -1.13, -0.32], [0.02, -0.32, -1.0]]}]}, "ground_state": {"method": "r²SCAN", "program": "dft", "energy_above_hull_meV_per_atom": 28, "magnetic_order": "none"}, "run_times": {"this_property": ["HSE06 single point (18 atoms, 32 k-points): 15 s on 16 vCPUs (AMD EPYC).", "HSE06 DFPT permittivity and Born charges with their ground state (18 atoms, 32 k-points, further k-points of its own for the field's response): 84 s on 16 vCPUs (AMD EPYC).", "Together these used 26 vCPU-minutes."]}}